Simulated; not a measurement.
{"formula": "Ba3Al2Bi4", "space_group": "C2/c", "property": "orbital make-up of the electronic states", "method": {"name": "r²SCAN+rVV10, with Löwdin's projections of the states", "program": "our DFT code", "known_error": "In our tests on 61 crystals, our DFT code and VASP agreed within 0.05 eV on a centre and 1 point on a share nine times in ten, but another choice of orbitals often changes a share by 10 to 60% of itself, and typically moves a centre by 0.1 eV, or by 0.3 for an early metal's d and 0.7 for a metal's p."}, "notes": ["Our DFT code projects the states on free atoms' orbitals, made orthogonal by Löwdin's method, and our own script averages over energy, so counts and shares are approximate.", "A shell's centre is the mean energy of the middle 80% of its filled states, over all its element's atoms, and its marks are the means around their 10% and 90% points. Its count includes its share of the bonds, so a formally empty shell has one too.", "Energies are from the valence-band top, and states are counted down to −17 eV. A shell may have gaps between its marks, so its centre is a mean and needn't be a level. Weight in a distant band can pull a mark far out, and the centre too.", "The shares of the highest filled and the lowest empty state are means over any states that are degenerate with them. Those within 0.3 eV can differ, since a flatter band nearby can outweigh that state.", "The rest of the states lies in shells that aren't named, such as most elements' outer s, or in no orbital, as between the atoms. Most metals' empty p shells aren't projected on, so their neighbours' counts and shares take in part of that weight.", "The empty d shell of Ba is projected on for the shares, and not for the counts.", "The d shell of Ba is wide enough to take in part of the neighbours' states, so its weight in the filled states can be too high.", "These states are calculated without spin–orbit coupling, which would split Ba 5p and Bi 6p, and could mix or swap the make-up of the band edges.", "The remaining notes are on the crystal's structure and ground state.", "The ground state's two gaps alone don't show whether spin–orbit coupling has inverted the bands.", "Without spin–orbit coupling, the gap in r²SCAN+rVV10 of a compound of Pb, Bi or Po can be far wider than the real one, as it is in PbTe and Bi₂Te₃.", "With spin–orbit coupling a gap in r²SCAN+rVV10 is usually too narrow, unless the bands are inverted, so it needn't be nearer the real one than the gap without."], "values": {"filled_shells": {"Ba 5p": {"electrons_per_atom": 6.0, "centre_eV": -14.06, "lower_mark_eV": -14.3, "upper_mark_eV": -13.5}, "Al 3p": {"electrons_per_atom": 2.0, "centre_eV": null, "lower_mark_eV": null, "upper_mark_eV": -1.5}, "Bi 6s": {"electrons_per_atom": 1.7, "centre_eV": -10.62, "lower_mark_eV": -11.4, "upper_mark_eV": -7.8}, "Bi 6p": {"electrons_per_atom": 4.2, "centre_eV": -1.91, "lower_mark_eV": -4.5, "upper_mark_eV": -0.6}}, "shares_within_0.3_eV_of_the_valence_band_top_percent": {"Bi 6p": 83, "Ba 5d": 10, "Al 3p": 3, "Bi 6s": 1, "the rest": 4}, "shares_within_0.3_eV_of_the_conduction_band_bottom_percent": {"Ba 5d": 38, "Bi 6p": 18, "Al 3p": 7, "Bi 6s": 4, "the rest": 33}, "shares_of_the_highest_filled_state_percent": {"Bi 6p": 89, "Ba 5d": 6, "Al 3p": 1, "Bi 6s": 1, "the rest": 3}, "shares_of_the_lowest_empty_state_percent": {"Ba 5d": 37, "Bi 6p": 17, "Bi 6s": 5, "Al 3p": 2, "the rest": 39}}, "structure": {"cell": {"a": 14.538, "b": 11.579, "c": 8.141, "beta": 97}, "sites": [["Ba", "4e", 0, 0.0994, 0.25], ["Ba", "8f", 0.1409, 0.3806, 0.6154], ["Al", "8f", 0.2034, 0.1244, 0.94], ["Bi", "8f", 0.1073, 0.3168, 0.0324], ["Bi", "8f", 0.165, 0.0784, 0.6015]], "relaxed_in": "r²SCAN+rVV10", "starting_structure": "a calculated one from the Alexandria database"}, "ground_state": {"method": "r²SCAN+rVV10", "program": "our DFT code", "energy_above_hull_meV_per_atom": 30, "magnetic_order": "none"}, "notes_on_the_results": {"notes": ["Part of Al 3p lies far down, among the s bands, which pull its lower mark down to −10.9 eV, and can pull its centre too, which comes out at −4.11 eV, so neither is given as a value.", "The highest energy at which Ba 5p holds most of the states is −13.65 eV, and the next band begins 2.10 eV above that."]}, "run_times": {"this_property": ["Our DFT code, r²SCAN+rVV10 single point with density of states, 2 runs (18 atoms, 4×4×4 k-mesh, 252-point k-mesh for the density of states): 80 to 89 s each on 16 vCPUs (AMD EPYC).", "Of these, the runs added for the analysis of the shells (methods run: r²SCAN+rVV10) used 21 vCPU-minutes.", "Of these, the runs added for the analysis of the band edges (methods run: r²SCAN+rVV10) used 24 vCPU-minutes.", "A calculation may also rest on runs that weren't added for it."]}}